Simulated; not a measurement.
{"formula": "Ta3WSe2S6", "space_group": "Imm2", "property": "plasma frequency and Fermi velocity", "method": {"name": "r²SCAN+rVV10", "program": "The DFT code and BoltzTraP2 26.3.1", "known_error": "In our tests on 28 metals, its plasma frequencies missed the measured ones by 13% in the median and were mostly too high, most of all in the magnets Fe and FeSn, at 1.7 and 2.6 times the measured."}, "notes": ["BoltzTraP2 interpolated the bands from 334 irreducible k-points. The sums over the Fermi surface are at 300 K, without spin–orbit coupling. The plasma frequency is Drude's, unscreened. All electrons are taken to have one mean free path λ, which isn't calculated. Correlations that make electrons heavier are left out.", "These are the figures of the magnetic order that is given, and can change much with that order.", "The remaining notes are on the crystal's structure and ground state.", "The magnetic orders were compared without spin–orbit coupling, which is strong on Ta, and can change which is lowest.", "r²SCAN+rVV10 can give a metal moments that are too large, or that the real one lacks, and can choose the wrong order."], "values": {"plasma_frequency_eV": 1.46, "rms_fermi_velocity_1e5_m_per_s": 2.49, "resistivity_times_mean_free_path_1e-16_ohm_m2": 63.4, "lowest_plasma_frequency_eV": 0.21, "highest_plasma_frequency_eV": 1.9, "resistivity_times_mean_free_path_along_best_axis_1e-16_ohm_m2": 38.2, "resistivity_times_mean_free_path_along_worst_axis_1e-16_ohm_m2": null}, "structure": {"cell": {"a": 3.324, "b": 24.84, "c": 5.748}, "sites": [["Ta", "2a", 0, 0, 0], ["Ta", "4d", 0, 0.2499, 0.0079], ["W", "2b", 0, 0.5, 0.0078], ["Se", "4d", 0, 0.3198, 0.6754], ["S", "4d", 0, 0.0607, 0.3428], ["S", "4d", 0, 0.1885, 0.6752], ["S", "4d", 0, 0.438, 0.3337]], "relaxed_in": "r²SCAN+rVV10", "starting_structure": "a calculated one, made by putting other elements into a structure from the Materials Project or the Crystallography Open Database and relaxing it with the learned potential PET-OMat"}, "ground_state": {"method": "r²SCAN+rVV10", "program": "dft", "energy_above_hull_meV_per_atom": 19, "magnetic_order": "antiferromagnetic"}, "notes_on_the_results": {"notes": ["The plasma frequency is 1.90 eV along c, 1.66 along a and 0.21 along b, with a root mean square of 1.46. On their own k-mesh, these sums have 0.26 states per eV and atom at the Fermi level.", "The resistivity times λ is 38.2 × 10⁻¹⁶ Ω m² along c, 49.0 along a and 1500 along b, with a harmonic mean of 63.4. A product of over 999 isn't given as a value, since it is only rough, and the k-mesh's noise can make it far too low."]}, "run_times": {"this_property": ["r²SCAN+rVV10 single point with band energies, 5 runs (24 atoms, 324 k-points, spin-polarised): from 2.6 min (bands at 56 k-points) to 5.9 min (bands at 320 k-points) on 16 vCPUs (AMD EPYC), summing to 22 min.", "BoltzTraP2, band interpolation and Boltzmann transport, 3 runs (24 atoms, 16 bands): from 3 s (334 irreducible k-points) to 5 s (138 irreducible k-points) on 4 vCPUs (AMD EPYC), summing to 12 s.", "Together these used 6.0 vCPU-hours."]}}